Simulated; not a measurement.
{"series": "Selective deposition: Si₃H₈ [trisilane], with no inhibitor, on two surfaces. The first is each member in turn, and the second is amorphous SiO₂ with 4.1 OH per nm²", "what_changes": "the first surface", "about": "These values are gathered from the members' own records, and the series may have further members that aren't given here. A pair of members is compared in the methods that have both. The methods disagree on it if two put it in opposite orders, each by more than any stated margin, and it's otherwise too close to tell if one is within that margin. Signs are counted likewise. A percentage is null where the mean size is within the margin. Agreement between methods doesn't show that they're right.", "quantities": [{"quantity": "log₁₀ of the precursor's uptake on the first surface over that on the second, at 250 °C", "methods_and_checks": ["Plane-wave PAW DFT, on periodic slabs. Learned potentials quenched any glass and proposed the poses and paths, and r²SCAN+rVV10 refined the lowest, so it gives the structures, bond lengths and charges. The other functionals' energies are single points on those structures, with hybrids only where the slab has a gap. A lower pose or path may exist, and only a few sorts of first reaction were searched. Rates are by transition-state theory, with the precursor at 10 Pa, and some vibrations only estimated. They can't exceed the collisions, so methods that reach that limit agree whatever their barriers. The precursor's uptake is how often an empty site gains it for at least a second. Where the bound molecule stays that long, every collision is assumed to count, less any that a calculated saddle before that state turns back. Otherwise it's the collisions times the chance of its likeliest reaction that leaves its central atom there. It has a range where a product can fall back or carry that atom off, or where the whole molecule, if it ignored its neighbours, would fill most sites but leaves within a second, as the further step that uses that state up takes a second or no time. Where r²SCAN+rVV10 has a by-product leave within that second, its calculated exit is the further step, and gives no range. A method that gives a member such a range has no value for it, so the tallies leave it out, and can overstate the agreement. An H that splits off on a metal is assumed not to return. rev-vdW-DF2 and optB88-vdW are close kin, so their agreement shows little. A star marks what is bound to the surface, and ·H a molecule or ligand that has taken up a hydrogen. This method's transition states missed our check against measurements: r²SCAN+rVV10 put 18 of 19, mostly of small molecules on silicon and metals, lower against the gas than experiments do, and was off by 0.38 eV on average (76% of their mean size, or 3.7 decades in a rate at 250 °C), and rev-vdW-DF2 by 0.30 eV (59%). A second check judged r²SCAN+rVV10's mean errors by pass marks that we fixed beforehand. Its measurements are mostly of small molecules, and its desorptions mostly of weakly bound ones, near 200 K. The 55 free-energy barriers to desorption from metals were 22% off, mostly too high, which passes, but is no better than guessing one value for all (rev-vdW-DF2 was 30% off, mostly too low, and misses). Without Au and Ag r²SCAN+rVV10's error is 32%, which would miss. The 31 on bare oxides and graphite were 18% off, which passes (rev-vdW-DF2 was 29% off, and misses). The 20 prefactors of desorption were 1.5 decades off, mostly too high, which only just passes, but is no better than guessing one value for all. The 16 free-energy barriers to a first reaction on metals were 26% off, mostly too low, which misses (rev-vdW-DF2 was 26% off, mostly too low, and misses). The 14 free-energy barriers to a layer's decomposition on metals were 51% off, mostly too high, which misses, and is no better than guessing one value for all (rev-vdW-DF2 was 50% off, and misses). The worst was four times too high, in a perfect layer that left its fragments no free site, and 3 more layers gave no value. The 10 chances that a precursor reacts at a collision were 4.2 decades off, too high in 8, which misses, and is no better than guessing one value for all (rev-vdW-DF2 was 4.0 decades off, too high in 8, and misses). About half of those references are our estimates from the dose that saturates a face, whereas the calculation is for its best site. The 12 chances that H₂ or CH₄ reacts at a collision with a metal were 1.6 decades off, too high in 12, which passes (rev-vdW-DF2 was 1.0 decades off, too high in 10, and passes). The 43 full layers' densities were 27% off, which misses. On metals the outcome was right for 42 of 43 molecules that react on heating, and 18 of 27 that leave whole, which misses. Another 5 of its slowest cases hadn't ended. No rate was checked for a precursor of Mo, Ru or Hf, on a native oxide, or for any precursor on a layer. Such calculations failed our test of whether they predict a measured selectivity. A kinetic rule, which we fixed beforehand, turned their energies into a call of growth on one surface, on the other, or with no selectivity. It was right for 22 of 50 published cases (44%), where always saying “no selectivity” is right for 25. Of the 25 selective cases it got 6 and had 3 backwards, and it called 9 of the other 25 selective. Where all the functionals agreed it was right for 19 of 38. On 24 further cases it got 11, as does that same guess. This tests the slabs, the energies and that rule together, and says nothing of any one energy's accuracy. The simpler comparisons of rates that are given here weren't tested themselves, and neither they nor the methods' agreement should be read as a forecast of whether or where a film grows. Each surface is one small, ideal patch, which is taken to stay as it is. A rate is that of the most reactive site that was found, however scarce, so a face with few such sites can seem as reactive as one with many. Steps, grain boundaries, dirt, later reactions, the precursor's decomposition in the gas and the growth of nuclei are left out, so a ratio of first steps' rates isn't a film's selectivity."], "members": [{"member": "Ge(100)-(2×1), with one H on each dimer atom", "note": "By r²SCAN+rVV10, on H-terminated Ge the precursor is taken up by reacting (Ge–H* + Si₃H₈ → Ge–SiH(SiH₃)₂* + H₂), at under 10^-10 s⁻¹. On H-terminated Ge every H is taken to stay, but some may leave as H₂ at this temperature, and the uptake at the freed atoms, which is left out, could be far faster and so overturn any lead of the other face's. On SiO₂ the precursor is taken up by reacting (O–H* + Si₃H₈ → O–SiH(SiH₃)₂* + H₂), at about 10^-10 s⁻¹. Its calculated uptake is at least tenfold faster on SiO₂ by r²SCAN+rVV10, optB88-vdW, HSE06-D3(BJ) and ωB97M-V, but within tenfold on the two by rev-vdW-DF2. It's under 10^-4 s⁻¹ on both by all 5 methods. Our H-terminated Ge(100) is taken to keep all its H, but a dimer's loss of H₂ costs only 1.3 eV on average in r²SCAN+rVV10. So a hot face has some bare dimers, whose reactions are left out, and can outweigh those that are given.", "r²SCAN+rVV10": -2.9, "rev-vdW-DF2": -0.6, "optB88-vdW": -1.1, "HSE06-D3(BJ)": -1.2, "ωB97M-V": -3.3}, {"member": "Si(100)-(2×1), with one Cl on each dimer atom", "note": "By r²SCAN+rVV10, on Cl-terminated Si the precursor is taken up by reacting (Cl* + Si₃H₈ → SiH₃* + SiH₂(SiH₃)Cl), at under 10^-10 s⁻¹. On Cl-terminated Si part of that reaction's way has no calculated top, so the rate may be too high. On Cl-terminated Si that reaction may have an easier way than the one that is given, so the rate may be too low. On SiO₂ the precursor is taken up by reacting (O–H* + Si₃H₈ → O–SiH(SiH₃)₂* + H₂), at about 10^-10 s⁻¹. Its calculated uptake is at least tenfold faster on SiO₂ by all 5 methods. It's under 10^-4 s⁻¹ on both by all 5 methods. Its reaction on Cl-terminated Si has these doubts. Another proposed path, which might be lower, came to nothing in DFT. A stretch of its way has no located saddle, and a higher one may lie there. One of its bonds parts where no saddle was located, so its saddle is that of another stage. ", "ωB97M-V": -1.5}, {"member": "Si(100)-(2×1), with one H on each dimer atom", "note": "By r²SCAN+rVV10, on H-terminated Si the precursor is taken up by reacting (Si–H* + Si₃H₈ → Si–SiH₃* + SiH₃(SiH₃)), at under 10^-10 s⁻¹. On SiO₂ the precursor is taken up by reacting (O–H* + Si₃H₈ → O–SiH(SiH₃)₂* + H₂), at about 10^-10 s⁻¹. Its calculated uptake is at least tenfold faster on SiO₂ by all 5 methods. It's under 10^-4 s⁻¹ on both by all 5 methods. Our H-terminated Si(100) is taken to keep all its H, but a dimer's loss of H₂ costs only 2.2 eV on average in r²SCAN+rVV10. So a hot face has some bare dimers, whose reactions are left out, and can outweigh those that are given.", "r²SCAN+rVV10": -7.2, "rev-vdW-DF2": -7.0, "optB88-vdW": -7.7, "HSE06-D3(BJ)": -6.5, "ωB97M-V": -8.2}, {"member": "Si(110), with one H on each top Si atom", "note": "By r²SCAN+rVV10, on H-terminated Si(110) the precursor is taken up by reacting (Si–H* + Si₃H₈ → Si–SiH₃* + SiH₃(SiH₃)), at under 10^-10 s⁻¹. On SiO₂ the precursor is taken up by reacting (O–H* + Si₃H₈ → O–SiH(SiH₃)₂* + H₂), at about 10^-10 s⁻¹. Its calculated uptake is at least tenfold faster on SiO₂ by all 5 methods. It's under 10^-4 s⁻¹ on both by all 5 methods.", "r²SCAN+rVV10": -10.3, "rev-vdW-DF2": -10.1, "optB88-vdW": -12.0, "HSE06-D3(BJ)": -9.6, "ωB97M-V": -11.3}, {"member": "Si₀.₅Ge₀.₅(100)-(2×1), with one Cl on each dimer atom", "note": "By r²SCAN+rVV10, on Cl-terminated SiGe the precursor is taken up by reacting (Si₃H₈ → SiH(SiH₃)₂* + H*), at under 10^-10 s⁻¹. On SiO₂ the precursor is taken up by reacting (O–H* + Si₃H₈ → O–SiH(SiH₃)₂* + H₂), at about 10^-10 s⁻¹. Its calculated uptake is at least tenfold faster on SiO₂ by r²SCAN+rVV10, rev-vdW-DF2, optB88-vdW and HSE06-D3(BJ), but left undecided between the two by ωB97M-V. It's under 10^-4 s⁻¹ on both by all 5 methods."}, {"member": "Si₀.₅Ge₀.₅(100)-(2×1), with one H on each dimer atom", "note": "By r²SCAN+rVV10, on H-terminated SiGe the precursor is taken up by reacting (Ge–H* + Si₃H₈ → Ge–SiH(SiH₃)₂* + H₂), at under 10^-10 s⁻¹. On H-terminated SiGe every H is taken to stay, but some may leave as H₂ at this temperature, and the uptake at the freed atoms, which is left out, could be far faster and so overturn any lead of the other face's. On SiO₂ the precursor is taken up by reacting (O–H* + Si₃H₈ → O–SiH(SiH₃)₂* + H₂), at about 10^-10 s⁻¹. Its calculated uptake is at least tenfold faster on SiO₂ by all 5 methods. It's under 10^-4 s⁻¹ on both by all 5 methods. Our H-terminated SiGe(100) is taken to keep all its H, but a dimer's loss of H₂ costs only 1.7 eV on average in r²SCAN+rVV10. So a hot face has some bare dimers, whose reactions are left out, and can outweigh those that are given.", "r²SCAN+rVV10": -5.0, "rev-vdW-DF2": -2.7, "optB88-vdW": -3.5, "HSE06-D3(BJ)": -2.9, "ωB97M-V": -3.7}, {"member": "bare Ge(100), with buckled dimers (p(2×2))", "note": "By r²SCAN+rVV10, on bare Ge the precursor is taken up by reacting (Si₃H₈ → SiH(SiH₃)₂* + H*), at about 10^2 s⁻¹. On SiO₂ the precursor is taken up by reacting (O–H* + Si₃H₈ → O–SiH(SiH₃)₂* + H₂), at about 10^-10 s⁻¹. Its calculated uptake is at least tenfold faster on bare Ge by all 4 methods. Its binding on bare Ge has these doubts. Scissions were searched for within a row of dimers. One across the trough between two rows is given only if a pose fell that way, and its top might be lower, as one molecule's was by 0.25 eV.", "r²SCAN+rVV10": 11.7, "rev-vdW-DF2": 9.4, "optB88-vdW": 8.0, "HSE06-D3(BJ)": 12.4}, {"member": "bare Si₀.₅Ge₀.₅(100), with buckled dimers (p(2×2))", "note": "By r²SCAN+rVV10, on bare SiGe the precursor is taken up by reacting (Si₃H₈ → SiH(SiH₃)₂* + H*), at about 10^4 s⁻¹. On SiO₂ the precursor is taken up by reacting (O–H* + Si₃H₈ → O–SiH(SiH₃)₂* + H₂), at about 10^-10 s⁻¹. Its calculated uptake is at least tenfold faster on bare SiGe by all 4 methods. Its binding on bare SiGe has these doubts. Scissions were searched for within a row of dimers. One across the trough between two rows is given only if a pose fell that way, and its top might be lower, as one molecule's was by 0.25 eV.", "r²SCAN+rVV10": 13.8, "rev-vdW-DF2": 11.7, "optB88-vdW": 10.4, "HSE06-D3(BJ)": 13.5}]}, {"quantity": "the precursor's binding energy on the first clean surface less that on the second, in eV, which is negative where the first binds it more strongly", "methods_and_checks": ["Plane-wave PAW DFT, on periodic slabs. Learned potentials quenched any glass and proposed the poses and paths, and r²SCAN+rVV10 refined the lowest, so it gives the structures, bond lengths and charges. The other functionals' energies are single points on those structures, with hybrids only where the slab has a gap. A lower pose or path may exist, and only a few sorts of first reaction were searched. This method's transition states missed our check against measurements: r²SCAN+rVV10 put 18 of 19, mostly of small molecules on silicon and metals, lower against the gas than experiments do, and was off by 0.38 eV on average (76% of their mean size, or 3.7 decades in a rate at 250 °C), and rev-vdW-DF2 by 0.30 eV (59%). A second check judged r²SCAN+rVV10's mean errors by pass marks that we fixed beforehand. Its measurements are mostly of small molecules, and its desorptions mostly of weakly bound ones, near 200 K. The 55 free-energy barriers to desorption from metals were 22% off, mostly too high, which passes, but is no better than guessing one value for all (rev-vdW-DF2 was 30% off, mostly too low, and misses). Without Au and Ag r²SCAN+rVV10's error is 32%, which would miss. The 31 on bare oxides and graphite were 18% off, which passes (rev-vdW-DF2 was 29% off, and misses). The 20 prefactors of desorption were 1.5 decades off, mostly too high, which only just passes, but is no better than guessing one value for all. The 16 free-energy barriers to a first reaction on metals were 26% off, mostly too low, which misses (rev-vdW-DF2 was 26% off, mostly too low, and misses). The 14 free-energy barriers to a layer's decomposition on metals were 51% off, mostly too high, which misses, and is no better than guessing one value for all (rev-vdW-DF2 was 50% off, and misses). The worst was four times too high, in a perfect layer that left its fragments no free site, and 3 more layers gave no value. The 10 chances that a precursor reacts at a collision were 4.2 decades off, too high in 8, which misses, and is no better than guessing one value for all (rev-vdW-DF2 was 4.0 decades off, too high in 8, and misses). About half of those references are our estimates from the dose that saturates a face, whereas the calculation is for its best site. The 12 chances that H₂ or CH₄ reacts at a collision with a metal were 1.6 decades off, too high in 12, which passes (rev-vdW-DF2 was 1.0 decades off, too high in 10, and passes). The 43 full layers' densities were 27% off, which misses. On metals the outcome was right for 42 of 43 molecules that react on heating, and 18 of 27 that leave whole, which misses. Another 5 of its slowest cases hadn't ended. No rate was checked for a precursor of Mo, Ru or Hf, on a native oxide, or for any precursor on a layer. These are calculated steps on ideal slabs, and no forecast of whether or where a film grows, even where the methods agree. A rule that we built on such steps called 22 of 50 published cases of selective deposition rightly (44%), where always saying “no selectivity” gets 25."], "members": [{"member": "Ge(100)-(2×1), with one H on each dimer atom", "note": "Our H-terminated Ge(100) is taken to keep all its H, but a dimer's loss of H₂ costs only 1.3 eV on average in r²SCAN+rVV10. So a hot face has some bare dimers, whose reactions are left out, and can outweigh those that are given.", "r²SCAN+rVV10": 0.19, "rev-vdW-DF2": 0.21, "optB88-vdW": 0.32, "HSE06-D3(BJ)": 0.15, "ωB97M-V": 0.11}, {"member": "Si(100)-(2×1), with one Cl on each dimer atom", "r²SCAN+rVV10": 0.34, "rev-vdW-DF2": 0.32, "optB88-vdW": 0.44, "HSE06-D3(BJ)": 0.44, "ωB97M-V": 0.36}, {"member": "Si(100)-(2×1), with one H on each dimer atom", "note": "Our H-terminated Si(100) is taken to keep all its H, but a dimer's loss of H₂ costs only 2.2 eV on average in r²SCAN+rVV10. So a hot face has some bare dimers, whose reactions are left out, and can outweigh those that are given.", "r²SCAN+rVV10": 0.22, "rev-vdW-DF2": 0.18, "optB88-vdW": 0.31, "HSE06-D3(BJ)": 0.18, "ωB97M-V": 0.12}, {"member": "Si(110), with one H on each top Si atom", "r²SCAN+rVV10": 0.32, "rev-vdW-DF2": 0.27, "optB88-vdW": 0.41, "HSE06-D3(BJ)": 0.35, "ωB97M-V": 0.29}, {"member": "Si₀.₅Ge₀.₅(100)-(2×1), with one Cl on each dimer atom", "r²SCAN+rVV10": 0.33, "rev-vdW-DF2": 0.32, "optB88-vdW": 0.44, "HSE06-D3(BJ)": 0.42, "ωB97M-V": 0.35}, {"member": "Si₀.₅Ge₀.₅(100)-(2×1), with one H on each dimer atom", "note": "Our H-terminated SiGe(100) is taken to keep all its H, but a dimer's loss of H₂ costs only 1.7 eV on average in r²SCAN+rVV10. So a hot face has some bare dimers, whose reactions are left out, and can outweigh those that are given.", "r²SCAN+rVV10": 0.2, "rev-vdW-DF2": 0.19, "optB88-vdW": 0.31, "HSE06-D3(BJ)": 0.16, "ωB97M-V": 0.11}, {"member": "bare Ge(100), with buckled dimers (p(2×2))", "note": "Its binding on bare Ge has these doubts. Scissions were searched for within a row of dimers. One across the trough between two rows is given only if a pose fell that way, and its top might be lower, as one molecule's was by 0.25 eV.", "r²SCAN+rVV10": -0.13, "rev-vdW-DF2": 0.04, "optB88-vdW": 0.21, "HSE06-D3(BJ)": -0.25}, {"member": "bare Si(100), with buckled dimers (p(2×2))", "note": "Its binding on bare Si has these doubts. Scissions were searched for within a row of dimers. One across the trough between two rows is given only if a pose fell that way, and its top might be lower, as one molecule's was by 0.25 eV.", "r²SCAN+rVV10": -0.12, "rev-vdW-DF2": -0.14, "optB88-vdW": 0.0, "HSE06-D3(BJ)": -0.2}, {"member": "bare Si₀.₅Ge₀.₅(100), with buckled dimers (p(2×2))", "note": "Its binding on bare SiGe has these doubts. Scissions were searched for within a row of dimers. One across the trough between two rows is given only if a pose fell that way, and its top might be lower, as one molecule's was by 0.25 eV.", "r²SCAN+rVV10": -0.12, "rev-vdW-DF2": -0.07, "optB88-vdW": 0.06, "HSE06-D3(BJ)": -0.17}], "agreement": {"margin": 0.05, "all methods": {"on_each_member's_sign": {"agree": 6, "disagree": 2, "too_close_to_tell": 1}, "on_each_pair's_order": {"agree": 27, "disagree": 1, "too_close_to_tell": 8}}, "rev-vdW-DF2 against r²SCAN+rVV10": {"on_each_member's_sign": {"agree": 8, "disagree": 0, "too_close_to_tell": 1}, "on_each_pair's_order": {"agree": 27, "disagree": 0, "too_close_to_tell": 9}, "mean_difference": 0.01, "mean_absolute_difference_as_percent_of_the_mean_size": 19.8, "mean_absolute_difference_in_changes_between_members_as_percent_of_their_mean_size": 30.0}, "optB88-vdW against r²SCAN+rVV10": {"on_each_member's_sign": {"agree": 6, "disagree": 2, "too_close_to_tell": 1}, "on_each_pair's_order": {"agree": 27, "disagree": 0, "too_close_to_tell": 9}, "mean_difference": 0.141, "mean_absolute_difference_as_percent_of_the_mean_size": 64.5, "mean_absolute_difference_in_changes_between_members_as_percent_of_their_mean_size": 32.4}, "HSE06-D3(BJ) against r²SCAN+rVV10": {"on_each_member's_sign": {"agree": 9, "disagree": 0}, "on_each_pair's_order": {"agree": 27, "disagree": 0, "too_close_to_tell": 9}, "mean_difference": -0.0167, "mean_absolute_difference_as_percent_of_the_mean_size": 29.9, "mean_absolute_difference_in_changes_between_members_as_percent_of_their_mean_size": 37.4}, "ωB97M-V against r²SCAN+rVV10": {"on_each_member's_sign": {"agree": 6, "disagree": 0}, "on_each_pair's_order": {"agree": 9, "disagree": 0, "too_close_to_tell": 6}, "mean_difference": -0.0433, "mean_absolute_difference_as_percent_of_the_mean_size": 21.2, "mean_absolute_difference_in_changes_between_members_as_percent_of_their_mean_size": 79.0}}}]}